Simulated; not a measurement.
{"formula": "InP", "crystal": "InP", "space_group": "F-43m", "property": "how much a point defect lowers the lattice thermal conductivity", "of": {"defect": "As on In's site", "site": "4a (0, 0, 0)", "charge": 2, "unpaired_electrons": 0, "guest's_distance_from_that_site_in_r²SCAN_Å": 0.0, "masses_amu": {"As": 74.9, "In": 114.8}, "1e20_per_cm3_as_percent_of_the_atoms": 0.26}, "series": ["Defects on In's site in InP, at a charge of +2, as scatterers of heat", "As on In's site in InP, at each charge, as a scatterer of heat", "As on In's site in different crystals, at a charge of +2, as a scatterer of heat"], "method": {"programs": "VASP 6.6.1 for the forces, phono3py 4.13 for three-phonon scattering and the Boltzmann equation, FourPhonon 1.3 for four-phonon scattering, and our own scripts for the sum over the three lowest branches, isotope scattering (by Tamura's formula), relaxations, force constants and T-matrix", "steps": ["The defect's spin and starting structure were taken from a separate search of ours in VASP, among several structures. By that search's energies in r²SCAN+rVV10, set against HSE06's band edges, this is its stable charge for Fermi levels from 0 to 0.47 eV above the valence-band top, in a gap of 1.42 eV.", "It was relaxed in r²SCAN in supercells of 64 and 216 sites, and from r²SCAN's structure in HSE06 and in PBEsol in 64, each at that method's own lattice constants, in a uniform background charge. Since one k-point can distort a defect in the small supercell, r²SCAN relaxed it there with 4 symmetric ones, and the force that one alone then leaves was taken out of the other two methods' relaxations. Its distances and stretching constants are given for the large supercell in r²SCAN, and for the small one in the other two.", "In each of those, force constants were calculated for the guest and its first neighbours, and for any far-moved or spin-bearing atoms and their neighbours, by moves of ±0.02 Å, with symmetry used for equivalent atoms. In r²SCAN's small supercell that was done for the nearest 17 atoms, out to about the second neighbours, and every method takes the outer ones' part from there. HSE06 and PBEsol take the change from the small supercell to the large one from r²SCAN. Further out, to about 12 Å, the change in the force constants comes from the defect's strain and the pure crystal's third-order constants.", "Each phonon's rate of scattering is the T-matrix's, which holds to all orders for one defect in an endless crystal (after Mingo and others, 2010). It's averaged over the defect's orientations, multiplied by the concentration, and added to the phonon's other rates. A rate that is given for a frequency is a weighted mean over the phonons within about 12% of it, each scaled to it as the fourth power (or within about 20% and as the square, for the pure crystal's). So near a sharp resonance it can be far from the rate at that very frequency. Mass and bonds interfere, so their separate parts don't add up to the whole. A resonance here is a frequency at which one scattering channel's phase shift rises through an odd multiple of π/2, where that channel scatters as strongly as it can. It may be sharp or very broad, and is counted only if the shift goes on by at least 0.1π before it falls back. The shifts are found with the crystal's spectrum smoothed over about 0.2% of its highest frequency, so a resonance that needs a sharper feature of that spectrum, such as a flat band's edge, isn't counted. In 200 tests on coarser grids of frequencies and wavevectors, 96% gave the same result within 3%. In the others the lowest resonance moved by up to 60%, or was found on only one grid.", "The pure crystal was relaxed in each method, at 0 K and with no thermal expansion. HSE06's was relaxed in r²SCAN with the hybrid's change in the forces and stress added, as found in a supercell of 64 atoms.", "Its harmonic force constants come from moving each atom by ±0.02 Å, in r²SCAN in a supercell of 216 atoms. HSE06's and PBEsol's are those, plus the method's own difference from r²SCAN in 64 atoms. Each supercell has one k-point, away from Γ, and a cutoff of 420 eV. The host's In has its d shell in the PAW core. The dipoles' long-range part has VASP's Born charges in PBEsol, and the electronic permittivity in r²SCAN from our DFT code. It's multiplied by 1.01 in HSE06 and 0.87 in PBEsol, as fitted to their distant force constants.", "Its third- and fourth-order constants were fitted to the forces in small, randomly shaken supercells, in r²SCAN and in PBEsol. HSE06 has no fit of its own. It takes r²SCAN's, with the third order multiplied by 1.04, the ratio of the two methods' cubic forces in one shaken supercell.", "The conductivity is the lattice's alone, with three-phonon, four-phonon and natural isotope scattering, and is a mean over directions unless one is named. Relaxation times were summed over a mesh of 29,791 wavevectors, except in the three lowest branches, which our own script summed over 6,000 distinct ones that crowd towards Γ. There the three- and four-phonon rates are interpolated, with the three-phonon ones near Γ calculated on meshes two and four times as fine. For longer waves than were calculated, both are taken to fall as the square of the frequency. What the full solution of the Boltzmann equation adds to the relaxation times' result was taken from a mesh of 9,261 wavevectors, and the tunnelling between branches was added."], "known_error": "This method missed our pass mark against measurements at 300 K. For 11 impurities that give few free carriers, r²SCAN's added thermal resistivity is typically off by a factor of 1.6, either way, where the mark was 1.5. The worst three are off by 2.5 to 3, and the conductivity itself typically by 22%. Of 21 pairs of their samples that differ clearly, 15 are in the right order. A twelfth impurity gave no result. It's much worse for dopants that give free carriers. For five in Si, 3C-SiC and GaN, the measured added resistivity is typically four times r²SCAN's, and can be far more, probably because the carriers' own scattering is left out. So these values aren't those of a crystal with that many free carriers. The change in the force constants is cut off beyond the nearest atoms, in every method alike. Against r²SCAN's own forces for a frozen sound wave, on ten dopants, that put the bonds' part of the scattering off by about 10% in the middle of the acoustic band, and by a typical factor of 1.5 (2.7 at worst) at the lowest frequencies tested, either way. Against published calculations of 12 defects, r²SCAN's added resistivity is within 40% for nine. For three shallow dopants it's about two to four times smaller than theirs, which we haven't explained."}, "results": {"r²SCAN": {"mean_conductivity_at_300_K_without_free_carriers_W_per_m_K": {"pure": 63.4, "1e17 per cm³": 63.3, "1e18 per cm³": 62.3, "1e19 per cm³": 54.8, "1e20 per cm³": 32.8, "1e21 per cm³": 15.5}, "defects_per_cm3_that_lower_it_by": {"a tenth": 6.8e+18, "half": 1.1e+20}, "with_1e20_defects_per_cm3": {"fall_at_300_K_percent": 48, "added_thermal_resistivity_at_300_K_m_K_per_kW": 15, "conductivity_at_300_K_with_part_of_the_scattering_W_per_m_K": {"the change of mass alone": 48.0, "the change of the bonds alone": 35.5}, "other_conductivities_W_per_m_K": {"at 200 K": {"pure": 114, "with_defects": 47.8}, "at 400 K": {"pure": 41.8, "with_defects": 25.1}, "at 600 K": {"pure": 23.1, "with_defects": 16.6}, "with boundaries that limit free paths to 20 nm, at 300 K": {"pure": 5.05, "with_defects": 3.76}, "with boundaries that limit free paths to 100 nm, at 300 K": {"pure": 14.2, "with_defects": 8.47}, "with boundaries that limit free paths to 1000 nm, at 300 K": {"pure": 36.9, "with_defects": 18.9}}, "below_which_half_of_the_heat_is_carried_by_relaxation_times_at_300_K": {"frequency_THz": {"pure": 1.5}, "free_path_nm": {"pure": 620}}, "mean_scattering_rates_of_phonons_at_300_K_per_ns": {"0.5 THz": {"by_the_defects": 0.015, "by_their_mass_alone": 0.0062, "by_their_bonds_alone": 0.0086, "in_the_pure_crystal": 1.2}, "1 THz": {"by_the_defects": 0.36, "by_their_mass_alone": 0.13, "by_their_bonds_alone": 0.2, "in_the_pure_crystal": 5.0}, "1.5 THz": {"by_the_defects": 7.1, "by_their_mass_alone": 1.1, "by_their_bonds_alone": 6.3, "in_the_pure_crystal": 5.9}, "2 THz": {"by_the_defects": 54, "by_their_mass_alone": 8.3, "by_their_bonds_alone": 53, "in_the_pure_crystal": 20}}}, "lowest_resonance": {"frequency_THz": 2.9}, "the_guest's_neighbours": [{"to": "4 P", "distance_Å": 2.38, "stretching_constant_eV_per_Å2": 4.5}], "In's_neighbours_in_the_pure_crystal": [{"to": "4 P", "distance_Å": 2.58, "stretching_constant_eV_per_Å2": 5.6}], "principal_stiffnesses_against_moving_that_atom_alone_eV_per_Å2": {"As": [10.8, 10.8, 10.8], "In in the pure crystal": [9.1, 9.1, 9.1]}}, "HSE06": {"mean_conductivity_at_300_K_without_free_carriers_W_per_m_K": {"pure": 70.2, "1e17 per cm³": 70.0, "1e18 per cm³": 68.9, "1e19 per cm³": 60.5, "1e20 per cm³": 35.8, "1e21 per cm³": 16.5}, "defects_per_cm3_that_lower_it_by": {"a tenth": 6.7e+18, "half": 1.1e+20}, "with_1e20_defects_per_cm3": {"fall_at_300_K_percent": 49, "added_thermal_resistivity_at_300_K_m_K_per_kW": 14, "conductivity_at_300_K_with_part_of_the_scattering_W_per_m_K": {"the change of mass alone": 53.1, "the change of the bonds alone": 39.0}, "other_conductivities_W_per_m_K": {"at 200 K": {"pure": 124, "with_defects": 51.7}, "at 400 K": {"pure": 46.4, "with_defects": 27.4}, "at 600 K": {"pure": 26.5, "with_defects": 18.5}, "with boundaries that limit free paths to 20 nm, at 300 K": {"pure": 5.17, "with_defects": 3.82}, "with boundaries that limit free paths to 100 nm, at 300 K": {"pure": 14.8, "with_defects": 8.7}, "with boundaries that limit free paths to 1000 nm, at 300 K": {"pure": 39.8, "with_defects": 20.0}}, "below_which_half_of_the_heat_is_carried_by_relaxation_times_at_300_K": {"frequency_THz": {"pure": 1.6}, "free_path_nm": {"pure": 690}}, "mean_scattering_rates_of_phonons_at_300_K_per_ns": {"0.5 THz": {"by_the_defects": 0.014, "by_their_mass_alone": 0.0055, "by_their_bonds_alone": 0.0077, "in_the_pure_crystal": 1.1}, "1 THz": {"by_the_defects": 0.31, "by_their_mass_alone": 0.11, "by_their_bonds_alone": 0.17, "in_the_pure_crystal": 4.9}, "1.5 THz": {"by_the_defects": 4.7, "by_their_mass_alone": 0.88, "by_their_bonds_alone": 3.9, "in_the_pure_crystal": 4.6}, "2 THz": {"by_the_defects": 48, "by_their_mass_alone": 6.2, "by_their_bonds_alone": 46, "in_the_pure_crystal": 17}}}, "lowest_resonance": {"frequency_THz": 3.0}, "the_guest's_neighbours": [{"to": "4 P", "distance_Å": 2.37, "stretching_constant_eV_per_Å2": 5.2}], "In's_neighbours_in_the_pure_crystal": [{"to": "4 P", "distance_Å": 2.56, "stretching_constant_eV_per_Å2": 5.8}], "principal_stiffnesses_against_moving_that_atom_alone_eV_per_Å2": {"As": [12.1, 12.1, 12.1], "In in the pure crystal": [9.4, 9.4, 9.4]}}, "PBEsol": {"mean_conductivity_at_300_K_without_free_carriers_W_per_m_K": {"pure": 52.4, "1e17 per cm³": 52.4, "1e18 per cm³": 51.6, "1e19 per cm³": 45.9, "1e20 per cm³": 28.9, "1e21 per cm³": 14.5}, "defects_per_cm3_that_lower_it_by": {"a tenth": 7.6e+18, "half": 1.4e+20}, "with_1e20_defects_per_cm3": {"fall_at_300_K_percent": 45, "added_thermal_resistivity_at_300_K_m_K_per_kW": 15, "conductivity_at_300_K_with_part_of_the_scattering_W_per_m_K": {"the change of mass alone": 40.7, "the change of the bonds alone": 30.9}, "other_conductivities_W_per_m_K": {"at 200 K": {"pure": 97.6, "with_defects": 43.4}, "at 400 K": {"pure": 34.2, "with_defects": 21.7}, "at 600 K": {"pure": 18.5, "with_defects": 13.9}, "with boundaries that limit free paths to 20 nm, at 300 K": {"pure": 4.65, "with_defects": 3.5}, "with boundaries that limit free paths to 100 nm, at 300 K": {"pure": 12.4, "with_defects": 7.64}, "with boundaries that limit free paths to 1000 nm, at 300 K": {"pure": 30.6, "with_defects": 16.6}}, "below_which_half_of_the_heat_is_carried_by_relaxation_times_at_300_K": {"frequency_THz": {"pure": 1.4}, "free_path_nm": {"pure": 630}}, "mean_scattering_rates_of_phonons_at_300_K_per_ns": {"0.5 THz": {"by_the_defects": 0.017, "by_their_mass_alone": 0.0072, "by_their_bonds_alone": 0.0082, "in_the_pure_crystal": 1.5}, "1 THz": {"by_the_defects": 0.46, "by_their_mass_alone": 0.16, "by_their_bonds_alone": 0.26, "in_the_pure_crystal": 4.5}, "1.5 THz": {"by_the_defects": 13, "by_their_mass_alone": 1.7, "by_their_bonds_alone": 12, "in_the_pure_crystal": 9.6}, "2 THz": {"by_the_defects": 63, "by_their_mass_alone": 12, "by_their_bonds_alone": 61, "in_the_pure_crystal": 27}}}, "lowest_resonance": {"frequency_THz": 2.8}, "the_guest's_neighbours": [{"to": "4 P", "distance_Å": 2.39, "stretching_constant_eV_per_Å2": 4.6}], "In's_neighbours_in_the_pure_crystal": [{"to": "4 P", "distance_Å": 2.57, "stretching_constant_eV_per_Å2": 5.6}], "principal_stiffnesses_against_moving_that_atom_alone_eV_per_Å2": {"As": [10.6, 10.6, 10.6], "In in the pure crystal": [8.9, 8.9, 8.9]}}}, "agreement": "At 300 K, 1e20 of these defects per cm³ lower the mean conductivity by 48% in r²SCAN, 49% in HSE06 and 45% in PBEsol. So the methods agree closely on the added resistivity, whose largest value is 1.13 times the smallest. Beside that of the In that it replaces, the guest's mean stiffness is 19% higher in r²SCAN, 29% higher in HSE06 and 19% higher in PBEsol. In every method the change of the bonds alone scatters more than that of mass. The lowest resonance is at 2.9 THz in r²SCAN, 3.0 THz in HSE06 and 2.8 THz in PBEsol.", "structure": {"host": {"cell_in_Å": {"r²SCAN": {"a": 5.947}, "HSE06": {"a": 5.922}, "PBEsol": {"a": 5.932}}, "sites_in_r²SCAN": [["In", "4a", 0.0, 0.0, 0.0], ["P", "4c", 0.25, 0.25, 0.25]], "starting_structure": "a measured one from the Crystallography Open Database"}, "the_guest's_place_in_r²SCAN_as_fractions_of_the_cell": [0.0, 0.0, 0.0], "nearby_atoms_in_r²SCAN_in_Å_from_the_guest_with_x_along_a_and_y_in_the_plane_of_a_and_b": [["As", 0.0, 0.0, 0.0], ["P", 1.37, 1.37, 1.37], ["P", -1.37, -1.37, 1.37], ["P", -1.37, 1.37, -1.37], ["P", 1.37, -1.37, -1.37], ["In", 2.97, 2.97, -0.06], ["In", -2.97, -2.97, -0.06], ["In", -2.97, -0.06, -2.97], ["In", 0.06, 2.97, -2.97], ["In", 2.97, -0.06, 2.97], ["In", 0.06, -2.97, 2.97], ["In", 2.97, -2.97, 0.06], ["In", -0.06, -2.97, -2.97], ["In", 2.97, 0.06, -2.97], ["In", -2.97, 2.97, 0.06], ["In", -2.97, 0.06, 2.97], ["In", -0.06, 2.97, 2.97]]}, "notes": {"on all the methods": ["These values are for this defect alone, spread at random, with no clusters or precipitates. The higher concentrations may be far more than the crystal can dissolve.", "A charged defect comes with free carriers or with other defects that balance its charge, and their own scattering is left out, as is any heat that carriers conduct. For a shallow dopant, the free carriers can scatter more than the dopant does.", "The charge's pull on the ions is included only within the supercell. In 16 tests in r²SCAN, carrying it on to 11 Å by Coulomb's law typically raised the added resistivity by about 10% (from −4 to +21%), so it's probably a little low here, unless other charges screen that pull. The rates at the lowest frequencies typically rose by half, and at most nearly threefold, while some others fell. In 56 more tests it moved the lowest resonance by over 10% in about a tenth, and at most by a factor of two.", "Spin–orbit coupling is left out.", "In r²SCAN, the added resistivity at 1e20 per cm³ changes by 1.5% without the finest mesh of wavevectors, by relaxation times, and by 8.3% if the second neighbours' own force constants come from the strain alone.", "The pure crystal's own force constants and scattering rates were calculated once beforehand, in 161 core-hours, which the runs below leave out.", "VASP prints its BRMIX warning once in a charged cell's first, rough run, since that starts from neutral atoms' density. That one is harmless."]}, "run_times": ["r²SCAN relaxation in VASP, 2 runs (64 to 216 atoms): 419 to 1,556 s each on 32 vCPUs (AMD EPYC, Intel Xeon).", "r²SCAN relaxation in VASP (64 atoms): 79 s on 16 vCPUs (AMD EPYC).", "r²SCAN force constants in VASP (64 atoms): 834 s on 16 vCPUs (AMD EPYC).", "the change in the force constants, and the supercell's stability, 4 runs: 1 to 2 s each on 4 vCPUs (AMD EPYC, Intel Xeon).", "r²SCAN force constants in VASP, 2 runs (216 atoms): 1,023 to 1,341 s each on 32 vCPUs (Intel Xeon).", "the T-matrix, and the Boltzmann equation in phono3py, 3 runs: 467 to 528 s each on 16 vCPUs (AMD EPYC).", "the scattering's phase shifts, for any resonances, 3 runs: 75 to 113 s each on 16 vCPUs (Intel Xeon).", "HSE06 relaxation in VASP (64 atoms): 383 s on 16 vCPUs (AMD EPYC).", "HSE06 force constants in VASP (64 atoms): 1,592 s on 16 vCPUs (AMD EPYC).", "PBEsol relaxation in VASP, 2 runs (64 atoms): 252 to 255 s each on 16 vCPUs (AMD EPYC).", "PBEsol force constants in VASP (64 atoms): 273 s on 16 vCPUs (AMD EPYC)."]}